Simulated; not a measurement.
{"formula": "Li3Al2RhO6", "space_group": "C2/m", "property": "refractive index and optical absorption", "method": {"name": "r²SCAN by independent particles, moved to HSE06's gap, without excitons, local fields, phonons or spin–orbit coupling", "program": "dft", "known_error": "In our tests on 54 crystals with direct gaps over 1.2 eV, it missed the refractive index measured below the gap by 3% on average, while Abbe numbers were about a quarter too high, and absorption near the edge was often only half the measured."}, "notes": ["If this gap lies between the filled and the empty d levels of Rh, excitations within that shell can absorb light far below it.", "The onsets share the error of HSE06's gap. In our tests on 13 compounds of Ru, Rh or Os without moments, to which it gave under 2.3 eV, HSE06's gap was always wider than the measured one, by 0.35 eV on average.", "Coordinates of k are in the reciprocal axes of the conventional cell.", "The remaining notes are on the crystal's structure and ground state.", "In our tests on compounds of Rh, Ir, Pd, Pt or Au with oxygen or a halogen, the gap in r²SCAN was typically 30 to 50% narrower than HSE06's, which may itself be too wide."], "values": {"refractive_index_at_long_wavelengths": 1.91, "electronic_permittivity": 3.64, "refractive_index_at_589_nm": 1.94, "refractive_index_at_589_nm_by_polarisation": {"perpendicular to the ab plane": 1.85, "along a": 1.98, "along b": 1.98}, "birefringence_at_long_wavelengths": 0.116, "birefringence_at_589_nm": 0.127, "abbe_number": 40, "onset_of_direct_absorption_at_1_per_μm_eV": 4.65, "onset_above_band_gap_eV": 0.21, "onset_of_direct_absorption_at_10_per_μm_eV": 4.85, "direct_absorption_at_589_nm_per_μm": 0, "efficiency_of_an_ideal_solar_cell_0.5_μm_thick_by_direct_absorption_percent": 0.0}, "structure": {"cell": {"a": 4.969, "b": 8.612, "c": 5.03, "beta": 109.29}, "sites": [["Li", "2a", 0, 0, 0], ["Li", "4g", 0, 0.3358, 0], ["Al", "4h", 0, 0.167, 0.5], ["Rh", "2d", 0, 0.5, 0.5], ["O", "4i", 0.2201, 0, 0.7217], ["O", "8j", 0.2492, 0.1769, 0.2801]], "relaxed_in": "r²SCAN", "starting_structure": "a calculated one, made by putting other elements into a structure from the Materials Project or the Crystallography Open Database and relaxing it with the learned potential PET-OMat"}, "ground_state": {"method": "r²SCAN", "program": "dft", "energy_above_hull_meV_per_atom": 0, "magnetic_order": "none"}, "notes_on_the_results": {"notes": ["Every transition is moved up by 1.63 eV, which makes the least direct gap 4.58 eV, as in HSE06. The band gap in HSE06 is 4.44 eV, and without phonons nothing is absorbed between the two.", "The transition across r²SCAN's least direct gap, at the zone-boundary point k = (0.5, 0.5, 0), is forbidden or nearly so: its Kane energy 2|p|²/m is under 0.01 eV. The first transition at that point whose mean Kane energy is 1 eV or more lies 2.03 eV higher.", "The polarisations' onsets lie close together: their spread, from where one reaches 1 per μm to where all do, is 0.02 eV.", "Up to 12 eV, the mean ε₂, smoothed by 0.1 eV, has peaks of 0.72 at 4.9 eV, 6.8 at 7.0 eV, 6.5 at 7.7 eV and 1.9 at 10.4 eV."]}, "run_times": {"this_property": ["HSE06 single point with band energies (12 atoms, 100 k-points, bands at 7 k-points): 20 s on 16 vCPUs (Intel Xeon).", "r²SCAN single point with independent-particle optics (12 atoms, 180 k-points, 67 bands, k·p interpolation between the k-points): 46 s on 4 vCPUs (Intel Xeon).", "r²SCAN single point with independent-particle optics (12 atoms, 180 k-points, 1 k-point for the optics, 22 empty bands): 16 s on 4 vCPUs (Intel Xeon).", "Together these used 9.5 vCPU-minutes."]}}